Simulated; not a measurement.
{"formula": "Ba2TeSe4", "space_group": "P2_1/m", "property": "electric field gradients and quadrupole couplings", "method": {"name": "r²SCAN+rVV10", "program": "dft", "known_error": "In our tests on 74 crystals, 83 quadrupole couplings of various elements lay typically 10% from the measured ones, and within 25% four times in five, though small ones can be far off."}, "notes": ["The gradients are for atoms at rest. Vzz is the tensor's principal value of largest size. A coupling is the size of eQVzz/h, for the isotope's tabulated quadrupole moment Q (Stone, IAEA, INDC(NDS)-0833, 2021). A site's number counts its element's sites in the structure's order.", "Spin–orbit coupling is left out, which can move the gradients at and beside Te. In our tests it moved some heavy elements' by next to nothing, and Bi's in Bi₂Se₃ by over half.", "The remaining notes are on the crystal's structure and ground state.", "Without spin–orbit coupling, a narrow gap in r²SCAN+rVV10 of a compound of Sb, Te, Hg or Tl can be too wide as well as too narrow."], "values": {"sites": {"Ba1": {"Vzz_1e21_V_per_m2": -7.37, "asymmetry": 0.4, "Vzz_axis": "towards a neighbouring Se", "isotope": "137Ba", "quadrupole_coupling_size_MHz": 42.0, "highest_NQR_line_MHz": 21.6}, "Ba2": {"Vzz_1e21_V_per_m2": 1.45, "asymmetry": 0.22, "Vzz_axis": "at 68° to its shortest bond (to Se)", "isotope": "137Ba", "quadrupole_coupling_size_MHz": 8.26, "highest_NQR_line_MHz": 4.16}, "Te": {"Vzz_1e21_V_per_m2": -28.1, "asymmetry": 0.3}, "Se1": {"Vzz_1e21_V_per_m2": 20.0, "asymmetry": 0.02}, "Se2": {"Vzz_1e21_V_per_m2": 27.0, "asymmetry": 0.23}, "Se3": {"Vzz_1e21_V_per_m2": 54.9, "asymmetry": 0.04}}}, "structure": {"cell": {"a": 7.356, "b": 6.935, "c": 9.212, "beta": 108.15}, "sites": [["Ba", "2e", 0.0966, 0.25, 0.4106], ["Ba", "2e", 0.7199, 0.25, 0.9411], ["Te", "2e", 0.5362, 0.25, 0.3451], ["Se", "2e", 0.198, 0.25, 0.082], ["Se", "2e", 0.8143, 0.25, 0.6204], ["Se", "4f", 0.3066, 0.0175, 0.755]], "relaxed_in": "r²SCAN+rVV10", "starting_structure": "a calculated one from the Alexandria database"}, "ground_state": {"method": "r²SCAN+rVV10", "program": "dft", "energy_above_hull_meV_per_atom": 61, "magnetic_order": "none"}, "run_times": {"this_property": ["r²SCAN+rVV10 single point with electric field gradients (14 atoms, 90 k-points): 13 s on 16 vCPUs (AMD EPYC)."]}}